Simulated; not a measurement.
{"formula": "SnSe", "space_group": "Cmcm", "property": "surface energy and band edges", "of": {"face": "(1 1 1)", "termination": "SnSe, with SnSe at 0.67 Å beneath it as cut"}, "method": {"name": "r²SCAN+rVV10 on a slab, with HSE06 for the band edges that are marked so", "program": "dft", "known_error": "In our tests on ten faces, ionisation energies were on average 0.4 eV off in HSE06 and 0.8 in r²SCAN, and up to 1.1 and 1.7 too low (MgO), and seven faces' affinities 0.3 and 0.4 eV off on average, and up to 0.9 and 1.2; the surface energy is untested."}, "notes": ["Layers, chains or molecules can stay where the learned potential left them, with forces under the limit, so the outer atoms' moves are unsure.", "The cut breaks 11.0 Sn–Se (3.01 Å) bonds per nm², for the two new faces together.", "The slab is bare and stoichiometric. A learned potential (PET-OMat) chose its cut and starting positions, from which r²SCAN+rVV10 relaxed it, with its middle held. A reconstruction may have been missed.", "The values leave out spin–orbit coupling.", "The remaining notes are on the crystal's structure and ground state.", "A real form can lie above another if it is made at high pressure or temperature. DFT can also misrank two forms, as r²SCAN puts rutile above anatase, and hcp Co above bcc."], "caution": "Some of these results are doubtful; see the notes after them.", "structure": {"cell": {"a": 4.249, "b": 11.787, "c": 4.224}, "sites": [["Sn", "4c", 0, 0.1252, 0.25], ["Se", "4c", 0, 0.3547, 0.25]], "relaxed_in": "r²SCAN+rVV10", "starting_structure": "a calculated one from the Materials Project", "slab": {"atoms": 28, "thickness_A": 20.3, "surface_cell": {"a": 5.99, "b": 6.26, "gamma": 103.9}}}, "values": {"surface_energy_J_per_m2": 0.32, "ionisation_energy_eV": 4.58, "electron_affinity_eV": 4.29, "ionisation_energy_hse06_eV": 4.63, "electron_affinity_hse06_eV": 4.15, "gap_at_face_eV": 0.29, "tensile_surface_stress_averaged_over_directions_N_per_m": -0.5, "outer_atoms_move_out_from_slab_middle_A": {"Se": -0.02, "Sn": -0.14}}, "measured": ["Measured on SnSe (orthorhombic (GeS-type, Pnma)): electron affinity 4.03 eV ((100) face, photoemission plus optical absorption).", "Measured on SnSe (orthorhombic (GeS-type, Pnma)): ionisation energy 4.92 eV ((100) face, XPS secondary cut-off)."], "ground_state": {"method": "r²SCAN+rVV10", "program": "dft", "energy_above_hull_meV_per_atom": 20, "magnetic_order": "none"}, "notes_on_the_results": {"notes": ["The surface stress isn't converged with thickness: a thinner slab gives -0.3 N/m.", "The remaining notes are on the crystal's structure and ground state.", "The crystal lies 20 meV per atom above another structure of this formula, one from the Materials Project in space group Pnma.", "In r²SCAN+rVV10, a gap as narrow as this crystal's is often half the real one, or less."]}, "run_times": {"this_property": ["The learned potential PET-OMat, first guess at the structure, which DFT may not use (4 atoms): 8 s on 4 vCPUs (Intel Xeon).", "The learned potential PET-OMat, screening and relaxations of candidate slabs, 3 runs (at most 128 atoms): from 25 s (1 face) to 48 s (13 faces) on 16 vCPUs, summing to 1.8 min.", "r²SCAN+rVV10 relaxation in a fixed cell, 6 runs (cell with vacuum): from 32 s (16 atoms, 36 k-points, 2 steps) to 9.3 min (40 atoms, 12 k-points, 8 steps) on 16 vCPUs (AMD EPYC), summing to 25 min.", "r²SCAN+rVV10 single point, 7 runs: from 12 s (4 atoms, 294 k-points) to 78 s (16 atoms, 49 k-points, cell with vacuum) on 4 vCPUs, summing to 4.1 min.", "r²SCAN+rVV10 single point, 5 runs (cell with vacuum): from 33 s (28 atoms, 9 k-points) to 1.7 min (40 atoms, 20 k-points) on 16 vCPUs (AMD EPYC), summing to 4.6 min.", "r²SCAN+rVV10 single point with band energies, 3 runs (cell with vacuum): from 28 s (16 atoms, 49 k-points, bands at 39 k-points) to 2.7 min (40 atoms, 20 k-points, bands at 29 k-points) on 16 vCPUs (AMD EPYC), summing to 4.3 min.", "r²SCAN+rVV10 single point with band energies, 2 runs (4 atoms, bands at 1 k-point): 10 s (189 k-points) and 11 s (192 k-points) on 4 vCPUs (AMD EPYC).", "HSE06 single point with band energies, 3 runs (4 atoms, 189 k-points): from 61 s (bands at 8 k-points) to 70 s (bands at 9 k-points) on 16 vCPUs (AMD EPYC), summing to 3.2 min.", "HSE06 single point, 3 runs (cell with vacuum): from 89 s (12 atoms, 16 k-points) to 22 min (28 atoms, 9 k-points) on 16 vCPUs (AMD EPYC), summing to 32 min.", "Together these used 19 vCPU-hours.", "These runs were for 3 cuts of its faces together."]}}